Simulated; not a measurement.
{"formula": "RhPt", "space_group": "Pmmn", "property": "electric field gradients and quadrupole couplings", "method": {"name": "r²SCAN", "program": "dft", "known_error": "These runs use the DFT code's usual PAW data, as the ground state did."}, "notes": ["The gradients are for atoms at rest. Vzz is the tensor's principal value of largest size.", "Spin–orbit coupling is left out, which can move the gradients at and beside Pt. In our tests it moved some heavy elements' by next to nothing, and Bi's in Bi₂Se₃ by over half.", "We haven't compared a gradient at Pt with measurement, so the known error doesn't cover it.", "The gradients are those of the magnetic state, whose order, uneven filling of the orbitals or slight distortion can give a site a gradient or an asymmetry that the structure's symmetry forbids. Where it makes a site's atoms differ, the largest is given."], "caution": "Some of these results are doubtful; see the notes after them.", "values": {"sites": {"Rh": {"Vzz_1e21_V_per_m2": -0.7, "asymmetry": 0.52}, "Pt": {"Vzz_1e21_V_per_m2": -1.6, "asymmetry": 0.58, "Vzz_axis": "along a (towards a neighbouring Pt)"}}}, "structure": {"origin_choice": 2, "cell": {"a": 2.736, "b": 3.865, "c": 5.489}, "sites": [["Rh", "2a", 0.25, 0.25, 0.1195], ["Pt", "2a", 0.25, 0.25, 0.63]], "relaxed_in": "r²SCAN", "starting_structure": "a calculated one from the Alexandria database"}, "ground_state": {"method": "r²SCAN", "program": "dft", "energy_above_hull_meV_per_atom": 11, "magnetic_order": "ferromagnetic", "kind_of_order_is_decided_in_this_method": false}, "notes_on_the_results": {"notes": ["By Löwdin's projections in the DFT code, Pt's d orbitals hold 8.89 electrons, and dxy + dx²−y² − (dxz + dyz)/2 − dz² is +0.01, with z along the axis of Vzz. These counts move charge from anions to cations, so they compare only between sites with like neighbours, and to about 0.03 electron. A positive imbalance makes Vzz more positive, but uneven p orbitals, which aren't counted, often outweigh it.", "The gradient at Pt is what is left of large parts that cancel.", "At Rh, a coarser mesh of k-points may change the gradient by up to a quarter, or by 0.04 × 10²¹ V/m² where it is small.", "The remaining notes are on the crystal's structure and ground state.", "The crystal lies 11 meV per atom above another structure of this formula, one from Alexandria in space group I4_1/amd.", "The magnetic order is undecided, since the lowest states are too close to rank with confidence. DFT often gives a metal weak moments that the real one lacks, so this one's may not be real.", "We don't give the band gap with spin–orbit coupling, which is in doubt."]}, "run_times": {"this_property": ["r²SCAN single point with electric field gradients (4 atoms, 17,052 k-points, spin-polarised): 2.7 min on 16 vCPUs (Intel Xeon).", "r²SCAN single point with electric field gradients on a coarser k-mesh as a check (4 atoms, 6,776 k-points, spin-polarised): 1.9 min on 16 vCPUs (Intel Xeon).", "r²SCAN single point (4 atoms, 3,564 k-points, spin-polarised): 67 s on 16 vCPUs (Intel Xeon).", "Together these used 91 vCPU-minutes."]}}